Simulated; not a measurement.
{"formula": "Na4Sc3US8", "space_group": "R-3m", "property": "electric field gradients and quadrupole couplings", "method": {"name": "r²SCAN", "program": "dft", "known_error": "In our tests on 74 crystals, none a known magnet or with a U, 83 quadrupole couplings lay typically 10% from the measured ones, but small ones can be far off, and in four salts with nearly degenerate d orbitals Fe's Mössbauer splittings were mostly 1.6 to 3 times too large."}, "notes": ["The gradients are for atoms at rest. Vzz is the tensor's principal value of largest size. A coupling is the size of eQVzz/h, for the isotope's tabulated quadrupole moment Q (Stone, IAEA, INDC(NDS)-0833, 2021). A site's number counts its element's sites in the structure's order.", "Spin–orbit coupling is left out, which can move the gradients at and beside U. In our tests it moved some heavy elements' by next to nothing, and Bi's in Bi₂Se₃ by over half.", "The gradients are those of the magnetic state, whose order, uneven filling of the orbitals or slight distortion can give a site a gradient or an asymmetry that the structure's symmetry forbids. Where it makes a site's atoms differ, the largest is given. An NQR line leaves out the hyperfine field of that order, which would split it.", "The remaining notes are on the crystal's structure and ground state.", "A partly filled 5f shell has several states in r²SCAN, and a calculation can end in one that is up to 0.1 eV per atom above the lowest, with another gap and another ranking of the magnetic orders.", "The ground state's moments on uranium are the spins alone, without the orbital moments that spin–orbit coupling brings. The real moments on uranium, and their order, may be quite different, or they may vanish.", "r²SCAN puts the filled 5f levels of uranium too high and the empty ones too low, which can close a gap, and then makes its magnetic order unreliable.", "r²SCAN can give a metal moments that are too large, or that the real one lacks, and can choose the wrong order."], "caution": "Some of these results are doubtful; see the notes after them.", "values": {"sites": {"Na1": {"Vzz_1e21_V_per_m2": -0.39, "asymmetry": 0.0, "Vzz_axis": "along c", "isotope": "23Na", "quadrupole_coupling_size_MHz": 0.972, "highest_NQR_line_MHz": 0.486}, "Na2": {"Vzz_1e21_V_per_m2": -0.25, "asymmetry": 0.24, "Vzz_axis": "at 36° to its shortest bond (to S)", "isotope": "23Na", "quadrupole_coupling_size_MHz": 0.625, "highest_NQR_line_MHz": 0.315}, "Sc": {"Vzz_1e21_V_per_m2": 0.7, "asymmetry": 0.73, "isotope": "45Sc", "quadrupole_coupling_size_MHz": 3.75, "highest_NQR_line_MHz": 0.758}, "U": {"Vzz_1e21_V_per_m2": null}, "S1": {"Vzz_1e21_V_per_m2": -0.52, "asymmetry": 0.0, "isotope": "33S", "quadrupole_coupling_size_MHz": 0.876, "highest_NQR_line_MHz": 0.438}, "S2": {"Vzz_1e21_V_per_m2": -2.43, "asymmetry": 0.22, "isotope": "33S", "quadrupole_coupling_size_MHz": 4.08, "highest_NQR_line_MHz": 2.06}}}, "structure": {"cell": {"a": 7.676, "c": 19.786}, "sites": [["Na", "3a", 0, 0, 0], ["Na", "9e", 0.5, 0, 0], ["Sc", "9d", 0.5, 0, 0.5], ["U", "3b", 0, 0, 0.5], ["S", "6c", 0, 0, 0.2387], ["S", "18h", 0.1597, 0.8403, 0.0922]], "relaxed_in": "r²SCAN", "starting_structure": "a calculated one from the Alexandria database"}, "ground_state": {"method": "r²SCAN", "program": "dft", "energy_above_hull_meV_per_atom": 19, "magnetic_order": "ferromagnetic", "kind_of_order_is_decided_in_this_method": false}, "notes_on_the_results": {"notes": ["In 10²¹ V/m², Vzz comes out as +7.49 (asymmetry 0.00) at U. That isn't given as a value, since the f shell may be partly filled, and this calculation can't be relied on for which of its orbitals are filled.", "At Sc, S1 and S2, a coarser mesh of k-points may change the gradient by up to a quarter, or by 0.04 × 10²¹ V/m² where it is small.", "The remaining notes are on the crystal's structure and ground state.", "The magnetic order is undecided, since the lowest states are too close to rank with confidence.", "The ground state's bands, in r²SCAN, touch or overlap only slightly, and that functional can close a real gap."]}, "run_times": {"this_property": ["r²SCAN single point with electric field gradients, 2 runs (16 atoms, spin-polarised): 50 s (320 k-points) and 84 s (9×9×9 k-mesh) on 16 vCPUs (Intel Xeon)."]}}